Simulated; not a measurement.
{"formula": "SnGeSe2", "space_group": "R3m", "property": "Bader charges", "method": {"name": "r²SCAN+rVV10, with Bader's analysis of the density", "program": "our DFT code", "known_error": "In our tests on over 100 crystals, our DFT code's and VASP's mean charges of an element differed by 0.01 e in the median, and by about 0.3 e at most, in perchlorates, where our DFT code's match a calculation with all the electrons."}, "notes": ["Sites are numbered by element in the order of the structure's list, and are given only where an element's atoms differ by 0.05 e or more.", "A Bader charge is not an oxidation state: in a salt it's usually smaller, and in an alloy it also counts how the atoms share the space.", "Our own script averages the atoms' charges, and gives any maximum of the density on a bond between two like atoms of a non-metal or metalloid to those atoms.", "The values leave out spin–orbit coupling."], "caution": "The crystal's structure or ground state is in some doubt; see the notes after the results.", "structure": {"cell": {"a": 3.911, "c": 24.044}, "sites": [["Sn", "3a", 0, 0, 0], ["Ge", "3a", 0, 0, 0.1741], ["Se", "3a", 0, 0, 0.6009], ["Se", "3a", 0, 0, 0.786]], "relaxed_in": "r²SCAN+rVV10", "starting_structure": "a calculated one from the Alexandria database"}, "values": {"mean_charges_e": {"Sn": 0.81, "Ge": 0.69, "Se": -0.75}, "charges_of_unlike_sites_e": {"Se1": -0.8, "Se2": -0.71}, "mean_basin_volumes_Å3": {"Sn": 27.3, "Ge": 19.5, "Se": 29.7}}, "ground_state": {"method": "r²SCAN+rVV10", "program": "our DFT code", "energy_above_hull_meV_per_atom": 84, "magnetic_order": "none"}, "notes_on_the_results": {"notes": ["The remaining notes are on the crystal's structure and ground state.", "Another structure of this formula, one from the Materials Project in space group Pmc2_1, lies 62 meV per atom below the crystal.", "In r²SCAN+rVV10, a gap as narrow as this crystal's is often half the real one, or less."]}, "run_times": {"this_property": ["Our DFT code, r²SCAN+rVV10 single point with Bader charges (4 atoms, 432 k-points): 31 s on 4 vCPUs (Intel Xeon)."]}}